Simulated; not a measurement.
{"formula": "Pd3As2S8", "space_group": "P-3m1", "property": "barrier to an ion's migration", "of": {"ion": "Pd", "charge": 2, "mechanism": "vacancy", "path": "the easiest"}, "method": {"name": "r²SCAN+rVV10 in a supercell, on paths from nudged elastic bands in the learned potential PET-MAD", "program": "The DFT code, with UPET 0.3.1 and ASE 3.30 for the paths", "known_error": "For doubly charged ions in crystals without moments we have compared only four barriers with measurements, which plain r²SCAN missed by 0.1 to 0.3 eV, three of them too low."}, "notes": ["The barrier is the least energy, above the lowest form of one isolated vacancy, at which the hops that were found join into an endless path. The energy to make the vacancy, its binding to other defects, and zero-point motion are left out.", "The potential's own figures and the size corrections come from structures that the learned potential PET-MAD relaxed and DFT didn't. The potential was trained on r²SCAN, and has no notion of charge.", "Each energy has its own size correction, for the strain between the defect and its periodic copies, which the potential finds in a cell of 234 atoms. By a sum over point charges, the charge's interaction with its copies makes the barrier too high by about 0.5 eV divided by the static permittivity, which wasn't calculated.", "The search follows a limited number of forms and hops, and can miss a lower path.", "Fixed settings of the search for hops, unless a run says otherwise: BFGS relaxes the defect's forms to 0.015 eV/Å or for 150 steps, whichever comes first. Each hop is first relaxed halfway along, in up to 5 of the roomiest ways past the atoms in between. Only hops that may bear on a barrier, and a few more, get a band, by one of those ways. Another way gets one only if its middle lies below that band's top, so a lower way can be missed. A band starts with 5 to 9 images between its ends, and has springs of 1 eV/Å² and the improved tangent. FIRE moves it to 0.3 eV/Å or for 25 steps, and then, with its top image climbing and looser limits for the others, to 0.04 eV/Å or for 80 steps. A band that passes a resting place is split there. A top image that hasn't settled is then moved on its own, by BFGS. A hop is given up if its ends relax to other places, if over 0.12 eV/Å is left on its top image, or if an atom jumps over 2.2 Å between images. In a larger cell BFGS relaxes each form and saddle to 0.01 eV/Å or for 110 steps, with a saddle kept from moving along its unstable mode, or along its band if none is found. It counts as lost there if its fastest atom's distance to one of its 4 nearest neighbours changes by over 0.3 Å. Any band still running 120 minutes into the search is stopped, and so is any relaxation at 180 minutes.", "Fixed settings of the denser bands in PET-MAD: up to 12 hops that still have no saddle, and may decide the easiest path or the barrier that was asked for, get such bands from two starts, and keep the lower. Those have 7 to 35 images between their ends, whatever number the run has set, and springs of 5 eV/Å². FIRE moves them whole for up to 250 steps, and only then do their top images climb, by BFGS. They are given up 220 minutes into the search, and in this potential the search's other two limits on time are 180 minutes longer than usual.", "Fixed settings of DFT's correction of a hop: it takes up to 10 quasi-Newton steps, which start from the potential's force constants and move no atom over 0.2 Å. They end once the next is predicted to change the energy by under 0.02 eV, or 0.06 after the last that is allowed, and that change is added. A saddle whose first forces reach 0.15 eV/Å (rms) is also tested by a step off it, if any step is left.", "The remaining notes are on the crystal's structure and ground state.", "The gap in r²SCAN+rVV10 is typically 20 to 30% too narrow, by our tests."], "caution": "Some of these results are doubtful; see the notes after them.", "structure": {"cell": {"a": 6.901, "c": 7.436}, "sites": [["Pd", "3e", 0.5, 0, 0], ["As", "2d", "1/3", "2/3", 0.3429], ["S", "2d", "1/3", "2/3", 0.6177], ["S", "6i", 0.1751, 0.8249, 0.1769]], "relaxed_in": "r²SCAN+rVV10", "starting_structure": "a calculated one from the Open Quantum Materials Database"}, "values": {"barrier_eV": 1.4, "path_crosses_the_crystal": "in the ab plane", "hops_calculated_in_DFT": [{"between": "two Pd sites", "length_Å": 3.45, "direction": "along a", "saddle_above_the_lowest_form_eV": 1.4}], "neighbours_of_the_moving_ion": {"at_the_limiting_saddle": "4 S at 2.27 to 2.61 Å, 1 more S at 2.96 Å and 2 As at 3.19 to 3.50 Å", "nearest_other_atom_there": "Pd at 3.32 Å", "nearest_S_there_had_they_not_moved": "2.00 to 3.05 Å", "nearest_S_when_it_is_on_its_lattice_site": "4 at 2.35 Å"}, "size_correction_in_the_barrier_eV": -0.03, "by_the_learned_potential_alone": {"barrier_eV": 1.42, "energies_along_the_limiting_hop_without_size_correction_eV": [0.0, 0.31, 1.45, 1.03, 0.72, 1.03, 1.45, 0.34, 0.01], "limiting_hop_bows_by_Å": 0.7}}, "ground_state": {"method": "r²SCAN+rVV10", "program": "dft", "energy_above_hull_meV_per_atom": 91, "magnetic_order": "none"}, "notes_on_the_results": {"notes": ["The supercell has 78 atoms and repeats every 12.0 Å, with the crystal's lattice held. The vacancy is made by removing Pd²⁺, against a uniform background charge, so no polaron goes with it.", "In the potential, and before any correction for the cell's size, the limiting hop has a resting place on the way, 0.74 eV below the saddle.", "The vacancy and the saddle were both started with a spin, and ended with none.", "On the potential's vacancy and saddle, r²SCAN+rVV10 found forces of 0.14 eV/Å (rms). Relaxing them in r²SCAN+rVV10 moved atoms by up to 0.16 Å. That took 1 step for the vacancy and 1 step for the saddle.", "No barrier is given for all three directions, since Pd's sites don't join up in all three directions by hops of up to 6.3 Å, the longest that the search follows.", "For such a defect a potential can be much farther from DFT than for a simple ion in a salt. To the potential this lattice is squeezed, with a mean pressure of 1.0 GPa, which can shift its own values.", "In the supercell the potential has 1.45 eV for the saddle that limits its own easiest path, and on the same structures, with no atom moved, a second potential, PET-OMat, has 1.21 eV."]}, "run_times": {"this_property": ["The learned potential PET-MAD, relaxations and nudged elastic bands for a vacancy's hops, then single points of the smaller cell in PET-OMat (77 atoms, at least 1 path, minima and saddles relaxed again with 233 atoms): 26 min on 16 vCPUs (AMD EPYC).", "The learned potential PET-MAD, finite-difference Hessian to precondition DFT's steps, 2 runs (77 atoms): 66 to 71 s each on 4 vCPUs (AMD EPYC).", "r²SCAN+rVV10 single point, 5 runs (77 atoms, 1 k-point, spin-polarised, charged cell): 32 s to 1.8 min each on 16 vCPUs (Intel Xeon), summing to 4.7 min.", "Together these used 8.2 vCPU-hours."]}}